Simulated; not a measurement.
{"formula": "SrHfO3", "space_group": "Pm-3m", "property": "surface energy and band edges", "of": {"face": "(2 1 0)", "terminations": ["O (out of HfO2), with Sr (out of SrO) at 0.92 Å and HfO2 at 1.84 Å beneath it as cut", "O (out of SrO), with HfO (out of HfO2) at 0.92 Å and SrO at 1.84 Å beneath it as cut"]}, "method": {"name": "r²SCAN on a slab", "program": "dft"}, "notes": ["The cut isn't flat, but goes round some atoms.", "The cut breaks 26.4 Sr–O (2.91 Å) and 7.9 Hf–O (2.06 Å) bonds per nm², for the two new faces together.", "The slab's two sides differ, so its energy and stress are their means, and any pair of numbers is in the order of the terminations.", "The slab is bare and stoichiometric. A learned potential (PET-OMat) chose its cut and starting positions, from which r²SCAN relaxed it, with its middle held.", "The values leave out spin–orbit coupling.", "The remaining notes are on the crystal's structure and ground state.", "The gap in r²SCAN is typically 20 to 30% too narrow, by our tests."], "caution": "Some of these results are doubtful; see the notes after them.", "values": {"mean_surface_energy_J_per_m2": null, "ionisation_energy_eV": null, "electron_affinity_eV": null}, "structure": {"cell": {"a": 4.118}, "sites": [["Sr", "1a", 0, 0, 0], ["Hf", "1b", 0.5, 0.5, 0.5], ["O", "3c", 0, 0.5, 0.5]], "relaxed_in": "r²SCAN", "starting_structure": "a calculated one from the Materials Project", "slab": {"atoms": 45, "thickness_A": 16.6, "surface_cell": {"a": 4.12, "b": 9.21, "gamma": 90.0}}}, "ground_state": {"method": "r²SCAN", "program": "dft", "energy_above_hull_meV_per_atom": 39, "magnetic_order": "none"}, "notes_on_the_results": {"notes": ["More than 3.5 Å below the face, neighbouring atoms move 0.7 Å against each other as the slab relaxes, so it may no longer be a piece of this crystal. So its figures are unreliable, and none is given as a value.", "The remaining notes are on the crystal's structure and ground state.", "The crystal lies 39 meV per atom above another structure of this formula, one from the Materials Project in space group Pnma."], "on_the_method": {"known_error": "None applies, since it gives no value."}}, "run_times": {"this_property": ["The learned potential PET-OMat, first guess at the structure, which DFT may not use (5 atoms): 21 s on 4 vCPUs (AMD EPYC).", "The learned potential PET-OMat, screening and relaxations of candidate slabs, 3 runs (at most 128 atoms): from 54 s (1 face) to 4.0 min (7 faces) on 16 vCPUs (AMD EPYC), summing to 6.2 min.", "r²SCAN single point, 12 runs: from 6 s (5 atoms, 150 k-points) to 60 s (30 atoms, 15 k-points, cell with vacuum) on 4 vCPUs (AMD EPYC), summing to 4.5 min.", "r²SCAN single point, 9 runs (cell with vacuum): from 19 s (50 atoms, 12 k-points) to 71 s (90 atoms, 9 k-points) on 16 vCPUs, summing to 5.8 min.", "r²SCAN relaxation in a fixed cell (20 atoms, 16 k-points, cell with vacuum, 6 steps): 24 s on 4 vCPUs (AMD EPYC).", "r²SCAN relaxation in a fixed cell, 9 runs (cell with vacuum): from 15 s (30 atoms, 16 k-points, 5 steps) to 1.7 min (90 atoms, 4 k-points, 7 steps) on 16 vCPUs (AMD EPYC), summing to 6.8 min.", "r²SCAN single point with band energies, 5 runs (cell with vacuum): from 15 s (30 atoms, 25 k-points, bands at 23 k-points) to 2.3 min (90 atoms, 9 k-points, bands at 14 k-points) on 16 vCPUs (AMD EPYC), summing to 5.6 min.", "r²SCAN single point with band energies (5 atoms, 5×5×5 k-mesh, bands at 1 k-point): 5 s on 4 vCPUs (AMD EPYC).", "HSE06 single point with band energies (5 atoms, 5×5×5 k-mesh, bands at 1 k-point): 6 s on 16 vCPUs (AMD EPYC).", "HSE06 single point, 3 runs (cell with vacuum): from 30 s (20 atoms, 9 k-points) to 10 min (50 atoms, 6 k-points) on 16 vCPUs (AMD EPYC), summing to 15 min.", "HSE06 single point (60 atoms, 4 k-points, cell with vacuum): 20 min on 32 vCPUs (AMD EPYC).", "Together these used 22 vCPU-hours.", "These runs were for 5 cuts of its faces together."]}}